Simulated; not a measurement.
{"formula": "La3Cu2Ag", "space_group": "P4/mmm", "property": "electric field gradients and quadrupole couplings", "method": {"name": "r²SCAN", "program": "dft", "known_error": "In our tests on 74 crystals, 83 quadrupole couplings of various elements lay typically 10% from the measured ones, and within 25% four times in five, though small ones can be far off."}, "notes": ["The gradients are for atoms at rest. Vzz is the tensor's principal value of largest size. A coupling is the size of eQVzz/h, for the isotope's tabulated quadrupole moment Q (Stone, IAEA, INDC(NDS)-0833, 2021). A site's number counts its element's sites in the structure's order."], "caution": "Some of these results are doubtful; see the notes after them.", "structure": {"cell": {"a": 3.692, "c": 11.177}, "sites": [["La", "1a", 0, 0, 0], ["La", "2g", 0, 0, 0.3199], ["Cu", "2h", 0.5, 0.5, 0.1623], ["Ag", "1d", 0.5, 0.5, 0.5]], "relaxed_in": "r²SCAN", "starting_structure": "a calculated one from the Alexandria database"}, "values": {"sites": {"La1": {"Vzz_1e21_V_per_m2": 3.67, "asymmetry": 0.0, "isotope": "139La", "quadrupole_coupling_size_MHz": 18.3, "highest_NQR_line_MHz": 3.92}, "La2": {"Vzz_1e21_V_per_m2": -1.38, "asymmetry": 0.0, "isotope": "139La", "quadrupole_coupling_size_MHz": 6.89, "highest_NQR_line_MHz": 1.48}, "Cu": {"Vzz_1e21_V_per_m2": 0.15, "asymmetry": 0.0, "Vzz_axis": "along c", "isotope": "63Cu", "quadrupole_coupling_size_MHz": 0.818, "highest_NQR_line_MHz": 0.409}, "Ag": {"Vzz_1e21_V_per_m2": -0.57, "asymmetry": 0.0}}}, "ground_state": {"method": "r²SCAN", "program": "dft", "energy_above_hull_meV_per_atom": 39, "magnetic_order": "none"}, "notes_on_the_results": {"notes": ["At Cu, a coarser mesh of k-points changes the gradient by 8%.", "By Löwdin's projections, Cu's d orbitals hold 9.69 electrons, and dxy + dx²−y² − (dxz + dyz)/2 − dz² is 0.00, with z along the axis of Vzz. These counts move charge from anions to cations, so they compare only between sites with like neighbours, and to about 0.03 electron. A positive imbalance makes Vzz more positive, but uneven p orbitals, which aren't counted, often outweigh it.", "At La1, La2 and Ag, a coarser mesh of k-points may change the gradient by up to a quarter, or by 0.04 × 10²¹ V/m² where it is small."]}, "run_times": {"this_property": ["r²SCAN single point with electric field gradients (6 atoms, 2,420 k-points): 10 s on 16 vCPUs (AMD EPYC).", "r²SCAN single point with electric field gradients (6 atoms, 1,152 k-points): 36 s on 4 vCPUs (AMD EPYC).", "r²SCAN single point (6 atoms, 588 k-points): 20 s on 4 vCPUs (AMD EPYC).", "Together these used 6.4 vCPU-minutes."]}}